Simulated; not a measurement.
{"formula": "Sc2MgIn2", "space_group": "P4/mbm", "property": "relaxed structure and formation energy", "method": {"name": "r²SCAN", "program": "dft", "known_error": "On alloys and other crystals with few anions or none in our tests, it missed measured formation enthalpies by 0.05 eV per atom and volumes by 1.5% on average. Its competing phases and elements may have used any of our builds. Put on one zero, their energies agreed within 0.13 meV per atom in nine of ten, but about one magnetic run in fifty ended in another state."}, "notes": ["The hull is built from a list of measured and predicted phases of these elements, in the same method. Most of those were relaxed by a learned potential and then loosely by DFT, which in a few left the potential's cell as it was.", "In our tests the cohesive energies of 22 transition metals missed by 0.4 eV per atom on average, and a compound carries its elements' errors in proportion.", "The states at the Fermi level are averaged over about 0.1 eV.", "The formation energy is relative to hcp Sc (ferromagnetic in r²SCAN, unlike the real metal; the moments lower that metal by about 40 meV per Sc atom), hcp Mg and tetragonal In.", "Our list of phases has no other structure of this formula, so none was compared."], "values": {"formation_energy_eV_per_atom": -0.387, "energy_above_hull_meV_per_atom": 67, "cohesive_energy_eV_per_atom": 3.3, "band_gap_eV": 0.0, "states_at_fermi_level_per_eV_per_atom": 0.65, "unenhanced_sommerfeld_coefficient_mJ_per_K2_per_mol_of_atoms": 1.52, "density_g_per_cm3": 4.86, "volume_Å3_per_atom": 23.48, "magnetic_order": "none", "dimensions_of_bonding": 3, "is_polar": false, "nearest_neighbours_Å": {"In–In": 2.85, "Mg–In": 2.94, "Sc–In": 2.95}, "neighbours": {"Sc": "6 In (2 at 2.95 and 4 at 3.09 Å), 4 Mg at 3.48 Å and 1 Sc at 3.59 Å", "Mg": "4 In at 2.94 Å and 8 Sc at 3.48 Å [distorted cuboctahedron]", "In": "1 In at 2.85 Å, 2 Mg at 2.94 Å and 6 Sc (2 at 2.95 and 4 at 3.09 Å)"}, "lowest_mixture_of_other_formulas": [{"formula": "ScIn", "space_group": "P4/mmm", "share_of_atoms": 0.6, "formation_energy_eV_per_atom": -0.556, "structure_is_from": "the Materials Project"}, {"formula": "ScMg2In", "space_group": "P4/mmm", "share_of_atoms": 0.4, "formation_energy_eV_per_atom": -0.302, "structure_is_from": "Alexandria"}], "energy_above_that_mixture_meV_per_atom": 67}, "structure": {"cell": {"a": 7.533, "c": 4.138}, "sites": [["Sc", "4g", 0.1686, 0.6686, 0], ["Mg", "2b", 0, 0, 0.5], ["In", "4h", 0.3663, 0.8663, 0.5]], "relaxed_in": "r²SCAN", "before_relaxation": {"source": "a calculated one from the Alexandria database", "space_group": "P4/mbm", "cell": {"a": 7.824, "c": 3.86}, "sites": [["Sc", "4g", 0.1718, 0.6718, 0], ["Mg", "2b", 0, 0, 0.5], ["In", "4h", 0.3693, 0.8693, 0.5]]}}, "notes_on_the_results": {"notes": ["DFT reaches this structure both by itself and after a learned potential has taken the relaxation's first steps. No distortion of lower symmetry was looked for, except any that an order of spins or orbitals brings, so the crystal may be unstable against one.", "The relaxed crystal is itself among the listed phases, one built by analogy with a form of Sc₂MgGa₂.", "No lower state came from starting with parallel or opposed spins."]}, "run_times": {"relaxation_and_ground_state": ["The learned potential PET-MAD, first guess at the structure, which DFT may not use (10 atoms): 14 s on 4 vCPUs (Intel Xeon).", "r²SCAN single point, 10 runs (10 atoms): from 9 s (160 k-points, light settings) to 71 s (160 k-points, spin-polarised, light settings) on 4 vCPUs, summing to 4.2 min.", "r²SCAN single point, 3 runs (20 atoms, 96 k-points, spin-polarised, light settings): 9 to 14 s each on 16 vCPUs, summing to 37 s.", "r²SCAN relaxation, 2 runs (10 atoms): 8 s (72 k-points, 2 steps) and 30 s (160 k-points, 10 steps) on 4 vCPUs (AMD EPYC).", "r²SCAN relaxation, 3 runs (10 atoms): from 14 s to 16 s (both of those: 72 k-points, spin-polarised, 7 steps) on 16 vCPUs, summing to 44 s.", "r²SCAN single point with band energies (10 atoms, 180 k-points, bands at 118 k-points): 8 s on 16 vCPUs (AMD EPYC).", "Together these used 44 vCPU-minutes."]}}